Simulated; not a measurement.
{"formula": "Eu2SeI2", "space_group": "R-3m", "property": "relaxed structure and formation energy", "method": {"name": "r²SCAN+rVV10", "program": "our DFT code", "known_error": "On layered crystals in our tests, it missed measured formation enthalpies by 0.08 eV per atom and volumes by 1.9% on average. Its competing phases and elements may have used any of our builds. Put on one zero, their energies agreed within 0.13 meV per atom in nine of ten, but about one magnetic run in fifty ended in another state."}, "notes": ["A learned potential took the relaxation's first steps, and DFT finished it. No distortion of lower symmetry was looked for, except any that an order of spins or orbitals brings, so the crystal may be unstable against one.", "The values with spin–orbit coupling rest on a further run, with no atom moved and the spins started along c. All the others leave it out. In our tests on six compounds, our DFT code and VASP differed by 0.01 eV per atom on average in the coupling's effect on the formation energy.", "The hull is built from a list of measured and predicted phases of these elements, in the same method. Most of those were relaxed by a learned potential and then loosely by DFT, which in a few left the potential's cell as it was.", "Our list of phases has no other structure of this formula, so none was compared.", "r²SCAN can make the volume of a compound of divalent Eu 5% too small.", "With spin–orbit coupling a gap in r²SCAN+rVV10 is usually too narrow, so it needn't be nearer the real one than the gap without.", "r²SCAN+rVV10 can choose the wrong magnetic order, or give one to a crystal that really has none."], "caution": "Some of these results are doubtful; see the notes after them.", "values": {"formation_energy_eV_per_atom": -2.032, "energy_above_hull_meV_per_atom": 23, "cohesive_energy_eV_per_atom": 4.11, "band_gap_eV": 0.18, "gap_is_direct": false, "least_direct_gap_eV": 0.27, "density_g_per_cm3": 5.8, "volume_Å3_per_atom": 36.44, "magnetic_order": "ferromagnetic", "kind_of_order_is_decided_in_this_method": false, "net_moment_μB_per_formula_unit": 14.0, "formation_energy_with_spin_orbit_eV_per_atom": -2.018, "band_gap_with_spin_orbit_eV": 0.0, "dimensions_of_bonding": 2, "is_polar": false, "nearest_neighbours_Å": {"Eu–Se": 3.08, "Eu–I": 3.2}, "neighbours": {"Eu": "3 Se at 3.08 Å and 3 I at 3.20 Å [EuSe₃I₃ octahedron]", "Se": "6 Eu at 3.08 Å", "I": "3 Eu at 3.20 Å"}, "lowest_mixture_of_other_formulas": [{"formula": "EuI2", "space_group": "Pnma", "share_of_atoms": 0.6, "formation_energy_eV_per_atom": -1.856, "structure_is_from": "the Materials Project"}, {"formula": "EuSe", "space_group": "Fm-3m", "share_of_atoms": 0.4, "formation_energy_eV_per_atom": -2.353, "structure_is_from": "the Materials Project"}], "energy_above_that_mixture_meV_per_atom": 23}, "structure": {"cell": {"a": 4.446, "c": 31.926}, "sites": [["Eu", "6c", 0, 0, 0.3869], ["Se", "3a", 0, 0, 0], ["I", "6c", 0, 0, 0.2197]], "relaxed_in": "r²SCAN+rVV10", "before_relaxation": {"source": "a calculated one from the Alexandria database", "space_group": "R-3m", "cell": {"a": 4.497, "c": 33.774}, "sites": [["Eu", "6c", 0, 0, 0.3842], ["Se", "3a", 0, 0, 0], ["I", "6c", 0, 0, 0.2256]]}}, "notes_on_the_results": {"notes": ["Through its 3 Se and 3 I, Eu shares edges with 9 Eu, and corners with 3 Eu (Eu–Se–Eu 180°).", "The strongest bonds, judged by their lengths, form layers, and the shortest contact between those is I–I at 4.25 Å.", "The formation energy is relative to distorted bcc Eu (antiferromagnetic in r²SCAN+rVV10), trigonal Se and solid I₂.", "The magnetic order is undecided, since the lowest states are too close to rank with confidence.", "The band gap is indirect, from Γ to the zone-boundary point k = (0.5, 0, 0.5). Both edges of the gap belong to the majority spin. The least direct gap within one spin lies at the zone-boundary point k = (0.5, 0, 0.5). r²SCAN puts europium's filled 4f states too high, so the real gap may be much wider than r²SCAN's. Here k is in the reciprocal axes of the conventional cell.", "With spin–orbit coupling any gap is at most 0.05 eV."]}, "run_times": {"relaxation_and_ground_state": ["The learned potential PET-OMat, first guess at the structure, which DFT may not use (5 atoms): 6 s on 4 vCPUs (AMD EPYC).", "Our DFT code, r²SCAN+rVV10 single point, 8 runs (spin-polarised): from 7 s (5 atoms, 128 k-points, light settings) to 12 s (5 atoms, 392 k-points) on 4 vCPUs, summing to 68 s.", "Our DFT code, r²SCAN+rVV10 single point, 5 runs (spin-polarised, light settings): from 4 s (10 atoms, 64 k-points) to 9 s (20 atoms, 36 k-points) on 16 vCPUs (AMD EPYC), summing to 30 s.", "Our DFT code, r²SCAN+rVV10 relaxation (5 atoms, 100 k-points, spin-polarised, 7 steps): 23 s on 4 vCPUs (Intel Xeon).", "Our DFT code, r²SCAN+rVV10 relaxation, 3 runs (spin-polarised, 2 steps): from 9 s (5 atoms, 121 k-points) to 28 s (10 atoms, 169 k-points) on 16 vCPUs (Intel Xeon), summing to 52 s.", "Our DFT code, r²SCAN+rVV10 single point with band energies, 2 runs (5 atoms, 338 k-points, spin-polarised): 5 s (bands at 34 k-points) and 13 s (bands at 95 k-points) on 16 vCPUs.", "Our DFT code, r²SCAN+rVV10 single point with band energies (5 atoms, 100 k-points, bands at 11 k-points, spin-polarised): 8 s on 4 vCPUs (AMD EPYC).", "Our DFT code, r²SCAN+rVV10+SOC single point with band energies (5 atoms, 100 k-points, bands at 11 k-points): 11 s on 16 vCPUs (Intel Xeon).", "Together these used 37 vCPU-minutes."]}}